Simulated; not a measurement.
{"formula": "InTaO4", "space_group": "P2/c", "property": "doping limits", "method": {"name": "r²SCAN supercells of the charged native defects, at one k-point, corrected for their size, and set against HSE06's band edges", "program": "VASP 6.6.1, with our DFT code for the band edges and the permittivity, and pydefect 0.10.1 for the correction", "known_error": "Where two crystals' limits differed by 0.75 eV or more, the one with the lower value had reached the higher measured carrier density in 26 of 26 p-type pairs, mostly against three oxides, and 36 of 47 n-type ones, and in wide gaps the limits can be too hopeful by 0.7 eV or more."}, "notes": ["The limits are from vacancies of In, Ta and O; interstitial In, Ta and O; the antisites O on Ta, O on In, Ta on O, Ta on In, In on O and In on Ta. Net charges are in brackets, with any spin. With its electrons paired, each is taken at its usual charges, or, if it has none, at growing charges of both signs, up to one that is too great for it, and beyond 4 only as far as its ions' full charges lead. Unpaired electrons are tried where one of those states has a level for them. A listed state needn't be the defect's stable one anywhere in the gap, and at a high charge may include carriers that the host traps beside it. The supercell has 96 atoms, and its images lie 11.3 Å apart. There, at one mean-value k-point, away from Γ, VASP relaxed 108 defect structures with PBEsol, and then, with r²SCAN, each defect's best at each charge that it held. A relaxation stops, often at its first step in the second functional, once it is predicted to gain under 4 meV more in the first or 8 meV in the second, and that gain is counted. One that runs out of steps may have up to 50 meV left. The size correction (after Kumagai and Oba) uses a static permittivity of 15 to 21 by axis.", "A limit is the Fermi level at which the first of these native defects costs nothing, and says nothing of whether a dopant dissolves or is shallow.", "The remaining notes are on the crystal's structure and ground state.", "In a wide-gap oxide of Ti, V, Nb, Ta, Mo or W, the gap in r²SCAN is typically 0 to 15% below the measured edge of absorption, by our tests."], "values": {"host_band_gap_eV": 5.3, "p_type_limit_above_valence_band_eV": 2.03, "n_type_limit_below_conduction_band_eV": 0.6, "growth_for_these_limits": "the best for each doping"}, "structure": {"cell": {"a": 4.842, "b": 5.799, "c": 5.168, "beta": 91.31}, "sites": [["In", "2e", 0, 0.1771, 0.25], ["Ta", "2f", 0.5, 0.6732, 0.25], ["O", "4g", 0.2404, 0.1202, 0.5993], ["O", "4g", 0.2856, 0.397, 0.0633]], "relaxed_in": "r²SCAN", "starting_structure": "a measured one from the Crystallography Open Database"}, "ground_state": {"method": "r²SCAN", "program": "our DFT code", "energy_above_hull_meV_per_atom": 0, "magnetic_order": "none"}, "notes_on_the_results": {"notes": ["Aligned by the mean electrostatic potential, HSE06's valence-band top lies 0.74 eV below r²SCAN's, and its conduction-band bottom 0.31 eV above r²SCAN's, whose gap is 4.25 eV with the supercell's settings. These values leave out spin–orbit coupling, which hardly changes the ground state's gap. HSE06 can make a gap this wide too narrow, and both limits too hopeful. In our tests the limits were up to 0.7 eV too hopeful in main-group oxides and nitrides, and the gaps fell shortest in salts, while those of titanates and a tantalate were about right. The chemical potentials are bounded by the crystal's competing phases, calculated in our DFT code with r²SCAN at 0 K, and by O₂ at 1000 K and 1 bar, with free energies from CODATA and the NIST-JANAF tables. Any lower form of its own formula is ignored.", "p-type limit: 2.03 eV, counted from the valence-band top into the gap. With the Fermi level there, Ta on In (2+) costs nothing. This is in the growth that favours p-type doping most, with chemical potentials, counted from the elements at 0 K, of −2.98 eV for In, −8.42 eV for Ta and −1.10 eV for O, in equilibrium with O₂ gas at 1000 K and 1 bar and solid In₂O₃ from the Materials Project.", "In that growth, with the Fermi level at the valence-band top, the formation energies, in the order in which the donors would pin it, are −4.06 eV for Ta on In (2+), −6.03 eV for interstitial Ta (5+), −3.27 eV for interstitial In (3+), −2.17 eV for the O vacancy (2+), −3.99 eV for In on O (5+), −2.88 eV for interstitial Ta (4+, spin 1/2), −4.48 eV for Ta on O (7+), −2.25 eV for In on O (4+, spin 1/2), −2.71 eV for Ta on O (6+, spin 1/2), −1.04 eV for Ta on O (5+), −0.50 eV for In on O (3+), 1.29 eV for Ta on O (4+, spin 1/2), 0.36 eV for Ta on In (+, spin 1/2), 0.86 eV for interstitial In (2+, spin 1/2), 1.13 eV for the O vacancy (+, spin 1/2), 4.18 eV for Ta on O (3+), 3.52 eV for In on O (2+, spin 1/2), 6.05 eV for O on In (2+, spin 3/2), 7.87 eV for Ta on O (2+, spin 1/2), 7.89 eV for O on Ta (2+, spin 3/2), 4.42 eV for interstitial In (+), 6.72 eV for O on In (+), 7.34 eV for In on O (+), 8.64 eV for O on Ta (+, spin 1) and 11.48 eV for Ta on O (+). Ta on In (2+) has 6 O at 1.95 to 2.12 Å, where In had 6 O at 2.13 to 2.23 Å.", "n-type limit: 0.60 eV, counted from the conduction-band bottom into the gap. With the Fermi level there, the In vacancy (3−) costs nothing. This is in the growth that favours n-type doping most, with chemical potentials, counted from the elements at 0 K, of 0.00 eV for In, −2.52 eV for Ta and −3.32 eV for O, in equilibrium with elemental In and solid Ta₂O₅ (structure by analogy).", "In that growth, with the Fermi level at the conduction-band bottom, the formation energies, in the order in which the acceptors would pin it, are −1.79 eV for the In vacancy (3−), −0.86 eV for In on Ta (2−), −0.23 eV for O on In (5−), 0.53 eV for the Ta vacancy (5−), 0.46 eV for interstitial O (2−), 0.96 eV for interstitial O (3−, spin 1/2), 1.64 eV for O on In (4−, spin 1/2), 3.23 eV for the Ta vacancy (4−, spin 1/2), 3.01 eV for O on In (3−), 5.68 eV for O on Ta (5−), 3.06 eV for the In vacancy (2−, spin 1/2), 6.70 eV for O on Ta (4−, spin 1/2), 5.53 eV for In on O (3−), 7.44 eV for Ta on O (3−), 8.50 eV for O on Ta (3−), 5.72 eV for In on O (2−, spin 1/2), 6.04 eV for O on In (2−, spin 1/2), 3.03 eV for In on Ta (−, spin 1/2), 3.17 eV for interstitial O (−, spin 1/2), 7.44 eV for Ta on O (2−, spin 1/2), 10.71 eV for O on Ta (2−, spin 1/2), 5.67 eV for In on O (−), 7.23 eV for Ta on O (−), 9.46 eV for O on In (−) and 14.23 eV for O on Ta (−). Where a defect costs more at a greater charge, by these energies it never takes that charge with the Fermi level in the gap. For O on Ta (7−) there is only a rough estimate from PBEsol, by which it would pin the Fermi level later. Around the In vacancy (3−), its 6 nearest O (at first 2.13 to 2.23 Å away) move about 0.1 Å outwards.", "O on Ta (3+) and O on In (3+) are left out, since each doesn't hold that charge here, and takes electrons from the valence band or from distant atoms. In on Ta (4−) and In on Ta (3−) are left out, since each doesn't hold that charge here, and gives electrons to the conduction band or to distant atoms. Whether a defect holds a charge was tested only in PBEsol or r²SCAN, so a state that is left out might be held with the Fermi level between r²SCAN's band edge and HSE06's. A hole or an electron in a wide orbital that is made of a band's own states is taken to move with that band's edge from r²SCAN to HSE06. The formation energies above include that change, which is 0.74 eV for the In vacancy (2−, spin 1/2) and 0.31 eV for interstitial O (3−, spin 1/2)."]}, "run_times": {"this_property": ["Our DFT code, r²SCAN single point (12 atoms, 72 k-points): 6 s on 4 vCPUs (AMD EPYC 9R45).", "Our DFT code, HSE06 single point with band energies (12 atoms, 36 k-points, bands at 8 k-points): 49 s on 16 vCPUs (AMD EPYC).", "Our DFT code, r²SCAN single point with band energies (12 atoms, 128 k-points, bands at 4 k-points): 11 s on 4 vCPUs (AMD EPYC).", "Our DFT code, r²SCAN DFPT Γ-point phonons, permittivity and Born charges with their ground state (12 atoms, 72 k-points, further k-points of its own for the field's response): 18 s on 16 vCPUs (AMD EPYC).", "pydefect, finite-size charge corrections, 165 runs: 2 to 3 s each on 4 vCPUs (AMD EPYC), summing to 6.7 min.", "Its runs, timed or not, include those on the perfect crystal, and any on an element, but not those behind its hull of competing phases."]}}